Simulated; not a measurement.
{"formula": "NiAuAs2", "space_group": "P-3m1", "property": "relaxed structure and formation energy", "method": {"name": "r²SCAN", "program": "dft", "known_error": "On compounds other than oxides and halides in our tests, it missed measured formation enthalpies by 0.06 eV per atom and volumes by 1.6% on average. Its competing phases and elements may have used any of our builds. Put on one zero, their energies agreed within 0.13 meV per atom in nine of ten, but about one magnetic run in fifty ended in another state."}, "notes": ["A learned potential took the relaxation's first steps, and DFT finished it. No distortion of lower symmetry was looked for, except any that an order of spins or orbitals brings, so the crystal may be unstable against one.", "The values with spin–orbit coupling rest on a further run, with no atom moved. All the others leave it out.", "The hull is built from a list of measured and predicted phases of these elements, in the same method. Most of those were relaxed by a learned potential and then loosely by DFT, which in a few left the potential's cell as it was.", "In our tests the cohesive energies of 22 transition metals missed by 0.4 eV per atom on average, and a compound carries its elements' errors in proportion.", "The states at the Fermi level are averaged over about 0.1 eV.", "The formation energy is relative to ferromagnetic fcc Ni, fcc Au and black As (not its usual form).", "Our list of phases has no other structure of this formula, so none was compared."], "structure": {"cell": {"a": 3.842, "c": 5.323}, "sites": [["Ni", "1a", 0, 0, 0], ["Au", "1b", 0, 0, 0.5], ["As", "2d", "1/3", "2/3", 0.1915]], "relaxed_in": "r²SCAN", "before_relaxation": {"source": "a guess, made by putting other elements into a structure that a learned potential had relaxed, and scaling its cell", "space_group": "P-3m1", "cell": {"a": 3.965, "c": 5.06}, "sites": [["Ni", "1a", 0, 0, 0], ["Au", "1b", 0, 0, 0.5], ["As", "2d", "1/3", "2/3", 0.2037]]}}, "values": {"formation_energy_eV_per_atom": -0.081, "energy_above_hull_meV_per_atom": 129, "cohesive_energy_eV_per_atom": 3.54, "band_gap_eV": 0.0, "states_at_fermi_level_per_eV_per_atom": 0.38, "unenhanced_sommerfeld_coefficient_mJ_per_K2_per_mol_of_atoms": 0.89, "density_g_per_cm3": 9.89, "volume_Å3_per_atom": 17.01, "magnetic_order": "none", "formation_energy_with_spin_orbit_eV_per_atom": -0.081, "band_gap_with_spin_orbit_eV": 0.0, "states_at_fermi_level_with_spin_orbit_per_eV_per_atom": 0.39, "dimensions_of_bonding": 3, "is_polar": false, "nearest_neighbours_Å": {"Ni–As": 2.44, "Ni–Au": 2.66}, "neighbours": {"Ni": "6 As at 2.44 Å and 2 Au at 2.66 Å", "Au": "2 Ni at 2.66 Å and 6 As at 2.76 Å [AuAs₆ octahedron]", "As": "3 Ni at 2.44 Å and 3 Au at 2.76 Å"}, "shortest_distances_of_other_pairs_Å": {"Ni–Ni": 3.84, "Au–Au": 3.84}, "lowest_mixture_of_other_formulas": [{"formula": "NiAs2", "space_group": "Pnnm", "share_of_atoms": 0.75, "formation_energy_eV_per_atom": -0.28, "structure_is_from": "the Materials Project"}, {"formula": "Au", "share_of_atoms": 0.25}], "energy_above_that_mixture_meV_per_atom": 129}, "notes_on_the_results": {"notes": ["Through its 6 As, Ni shares faces with 2 Au, edges with 6 Ni, and corners with 12 Au. Through its 6 As, Au shares faces with 2 Ni, edges with 6 Au, and corners with 12 Ni.", "No lower state came from starting with parallel or opposed spins."]}, "run_times": {"relaxation_and_ground_state": ["The learned potential PET-OMat, first guess at the structure, which DFT may not use (4 atoms): 10 s on 4 vCPUs (AMD EPYC).", "r²SCAN single point, 7 runs: from 6 s (4 atoms, 486 k-points, spin-polarised, light settings) to 13 s (8 atoms, 243 k-points, spin-polarised, light settings) on 4 vCPUs (AMD EPYC), summing to 58 s.", "r²SCAN single point, 2 runs (8 atoms, 288 k-points, spin-polarised, light settings): 7 to 9 s each on 16 vCPUs (AMD EPYC).", "r²SCAN relaxation (4 atoms, 700 k-points, 6 steps): 11 s on 4 vCPUs (AMD EPYC).", "r²SCAN relaxation (4 atoms, 3,757 k-points, 5 steps): 6 s on 16 vCPUs (AMD EPYC).", "r²SCAN single point with band energies (4 atoms, 800 k-points, bands at 406 k-points): 12 s on 4 vCPUs (AMD EPYC).", "r²SCAN single point with density of states (4 atoms, 2,304 k-points): 17 s on 4 vCPUs (AMD EPYC).", "r²SCAN+SOC single point with density of states (4 atoms, 2,304 k-points): 18 s on 16 vCPUs (AMD EPYC).", "Together these used 18 vCPU-minutes."]}}